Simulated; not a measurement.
{"title": "B in place of Ga, by its depth in GaAs(110)", "sort": "surface segregation", "process": "epitaxy on GaAs from the vapour, or its doping, pretreatment or contamination", "equation": "B (deep) + Ga (shallow) → B (shallow) + Ga (deep)", "surface": "GaAs(110): unreconstructed, and the face of cleavage rather than the usual one of growth. It is clean.", "series": [{"series": "surface segregation, as the dopant changes (its sublattice: cation sites; crystal: GaAs; face: (110); cover: none)", "what_changes": "the dopant", "here": "B"}, {"series": "surface segregation, as the face changes (dopant: B; its sublattice: cation sites; crystal: GaAs; cover: none)", "what_changes": "the face", "here": "(110)"}, {"series": "surface segregation, as the crystal changes (dopant: B; its sublattice: cation sites; face: (110); cover: none)", "what_changes": "the crystal", "here": "GaAs"}], "method": {"slab": "The slab has 9 atomic layers, and was built at the bulk's r²SCAN+rVV10 lattice constants. Its lowest layer is held, as is the underside's ending of H. The top's reconstruction and cover were chosen, and weren't tested against others. The dopant was relaxed from the lattice's sites. No other form, such as an interstitial, was searched for. For this record DFT relaxed all but the 24 held atoms of the slab's 120 (Ga₅₃BAs₅₄H₁₂), in a periodic cell of 11.98 by 11.30 Å at 90° (1.35 nm²) that is 30 Å high.", "dft": "Plane-wave PAW DFT in our DFT code, with a cutoff of 510 eV (around which the plane waves fade out), a 2×2 mesh of k-points shifted from Γ by 0.5 and 0.5 of a step, Gaussian smearing of 0.02 eV and a dipole correction. Structures were converged on r²SCAN+rVV10's own forces, to 0.03 eV/Å unless a doubt says otherwise, by our optimiser, in which a learned potential only chooses the next point. Each energy is then a single point with a search for lower electronic states, magnetic ones included. The values in HSE06-D3(BJ), rev-vdW-DF2, RPBE and ωB97M-V are such single points on r²SCAN+rVV10's structures, and not those methods' own minima or saddles. RPBE has no dispersion term, so can put a state that dispersion binds, as it does a large adsorbed molecule, far too high.", "search": "Each slab was relaxed by DFT from the built lattice, with no search for rebuilt forms, so a lower form may exist."}, "known_errors": ["This sort of step missed our check against measurements. Against 6 measured segregation enthalpies on Si(001) and Ge(001), r²SCAN+rVV10 was off by 0.29 eV on average (53% of their mean size), and too low in 4. On the same structures the error was 0.30 eV (53%) in HSE06-D3(BJ), 0.26 eV (47%) in rev-vdW-DF2, 0.28 eV (51%) in RPBE. Of 9 differences over 0.3 eV between those cases, r²SCAN+rVV10 had the right sign in 8, and was off by 0.39 eV (72%) on average. The references are all one laboratory's, from growth that may not have reached equilibrium, and no compound was checked.", "On our structures, mostly of non-metals, VASP's single points repeated 133 of r²SCAN+rVV10's barriers to 0.008 eV on average (1% of their mean size), and 159 reaction energies to 0.012 eV (1%). A finer k-mesh moved such values by under 0.01 eV on average (under 1%), and by 0.17 eV at most.", "Segregation energies can depend more on the k-mesh than that average, where the dopant gives a carrier. A dopant can also give its carrier to the surface's own states, and its energy then needn't have levelled off by the deep reference's layer.", "Energies are electronic ones, extrapolated to no smearing, with no zero-point, thermal or entropy terms and no spin–orbit coupling. They hold for this slab and coverage, and the slab's size wasn't varied for this case."], "values": [{"quantity": "segregation energy to the top atomic layer", "definition": "The neutral slab's energy with the B atom there, less that with it in the sixth atomic layer, so it's negative where the shallower site is favoured. There is one B atom to 135 Å² of the face, so neither state is the dilute bulk's.", "eV": {"r²SCAN+rVV10": -0.1, "HSE06-D3(BJ)": -0.08, "rev-vdW-DF2": 0.02, "RPBE": 0.02, "ωB97M-V": -0.05}, "agreement": "The slab's 4 methods with dispersion lie on both sides of zero, and span 0.12 eV."}, {"quantity": "segregation energy to the second atomic layer", "definition": "As for the value before, at this site.", "eV": {"r²SCAN+rVV10": -0.09, "HSE06-D3(BJ)": -0.13, "rev-vdW-DF2": -0.07, "RPBE": -0.05, "ωB97M-V": -0.11}, "agreement": "The slab's 4 methods with dispersion agree on the sign, and span 0.06 eV. RPBE, without dispersion, has the same sign as r²SCAN+rVV10."}, {"quantity": "segregation energy to the third atomic layer", "definition": "As for the value before, at this site.", "eV": {"r²SCAN+rVV10": -0.05, "HSE06-D3(BJ)": -0.06, "rev-vdW-DF2": -0.07, "RPBE": -0.08, "ωB97M-V": -0.06}, "agreement": "The slab's 4 methods with dispersion agree on the sign, and span 0.02 eV. RPBE, without dispersion, has the same sign as r²SCAN+rVV10."}, {"quantity": "segregation energy to the fourth atomic layer", "definition": "As for the value before, at this site.", "eV": {"r²SCAN+rVV10": -0.02, "HSE06-D3(BJ)": -0.03, "rev-vdW-DF2": -0.02, "RPBE": -0.01, "ωB97M-V": -0.02}, "agreement": "The slab's 4 methods with dispersion agree on the sign, and span 0.01 eV."}], "states": {"about": "All of these are r²SCAN+rVV10's, unless a key names another method. An atom's number is its place in the cell, and a bonded neighbour is any atom within about 1.3 times the sum of the covalent radii, which at a saddle can be a mere contact. A slab's gap and edges are those of the whole thin slab at its k-points, surface states and underside included, so they aren't the material's own. Those points omit Γ, so they can overstate even the slab's gap, and serve only to compare states. The dipole is the whole cell's, and is positive where its positive end is on top.", "each": [{"state": "B in the top atomic layer", "formula": "Ga₅₃BAs₅₄H₁₂", "forms_relaxed_by_dft": 1, "bonded_neighbours_Å": {"B5": "As17 2.03, As2 2.07, As3 2.08"}, "bader_charges_e": {"B5": 0.13}, "gap_eV": {"r²SCAN+rVV10": 1.41, "HSE06-D3(BJ)": 1.79}, "band_edges_from_the_vacuum_eV": {"r²SCAN+rVV10": {"highest_filled": -5.4, "lowest_empty": -3.99}, "HSE06-D3(BJ)": {"highest_filled": -5.56, "lowest_empty": -3.77}}, "dipole_e_Å": -0.17, "positions_Å": "As2 4.32 1.42 23.28; As3 7.66 1.42 23.28; B5 5.99 2.43 22.56; As17 5.99 4.04 21.33"}, {"state": "B in the second atomic layer", "formula": "Ga₅₃BAs₅₄H₁₂", "forms_relaxed_by_dft": 1, "bonded_neighbours_Å": {"B14": "As2 2.12, As26 2.14, As23 2.16, As22 2.16"}, "bader_charges_e": {"B14": 0.23}, "gap_eV": {"r²SCAN+rVV10": 1.6, "HSE06-D3(BJ)": 1.97}, "band_edges_from_the_vacuum_eV": {"r²SCAN+rVV10": {"highest_filled": -5.33, "lowest_empty": -3.74}, "HSE06-D3(BJ)": {"highest_filled": -5.49, "lowest_empty": -3.53}}, "dipole_e_Å": -0.12, "positions_Å": "As2 3.99 0.87 23.00; B14 3.99 -0.10 21.12; As22 2.21 -1.31 21.13; As23 5.78 -1.31 21.13; As26 3.99 1.18 19.40"}, {"state": "B in the third atomic layer", "formula": "Ga₅₃BAs₅₄H₁₂", "forms_relaxed_by_dft": 1, "bonded_neighbours_Å": {"B29": "As41 2.14, As17 2.15, As26 2.18, As27 2.18"}, "bader_charges_e": {"B29": 0.24}, "gap_eV": {"r²SCAN+rVV10": 1.55, "HSE06-D3(BJ)": 1.92}, "band_edges_from_the_vacuum_eV": {"r²SCAN+rVV10": {"highest_filled": -5.36, "lowest_empty": -3.81}, "HSE06-D3(BJ)": {"highest_filled": -5.52, "lowest_empty": -3.6}}, "dipole_e_Å": -0.14, "positions_Å": "As17 5.99 4.01 20.90; As26 4.22 1.50 19.22; As27 7.77 1.50 19.22; B29 5.99 2.75 19.16; As41 5.99 4.00 17.42"}, {"state": "B in the fourth atomic layer", "formula": "Ga₅₃BAs₅₄H₁₂", "forms_relaxed_by_dft": 1, "bonded_neighbours_Å": {"B38": "As26 2.16, As50 2.16, As46 2.17, As47 2.17"}, "bader_charges_e": {"B38": 0.25}, "gap_eV": {"r²SCAN+rVV10": 1.57, "HSE06-D3(BJ)": 1.93}, "band_edges_from_the_vacuum_eV": {"r²SCAN+rVV10": {"highest_filled": -5.35, "lowest_empty": -3.79}, "HSE06-D3(BJ)": {"highest_filled": -5.51, "lowest_empty": -3.58}}, "dipole_e_Å": -0.13, "positions_Å": "As26 3.99 1.16 18.98; B38 3.99 -0.07 17.21; As46 2.22 -1.32 17.20; As47 5.77 -1.32 17.20; As50 3.99 1.17 15.45"}, {"state": "B in the sixth atomic layer", "formula": "Ga₅₃BAs₅₄H₁₂", "forms_relaxed_by_dft": 1, "bonded_neighbours_Å": {"B62": "As50 2.16, As74 2.17, As71 2.17, As70 2.17"}, "bader_charges_e": {"B62": 0.25}, "gap_eV": {"r²SCAN+rVV10": 1.57, "HSE06-D3(BJ)": 1.94}, "band_edges_from_the_vacuum_eV": {"r²SCAN+rVV10": {"highest_filled": -5.35, "lowest_empty": -3.78}, "HSE06-D3(BJ)": {"highest_filled": -5.51, "lowest_empty": -3.57}}, "dipole_e_Å": -0.13, "positions_Å": "As50 3.99 1.17 14.97; B62 3.99 -0.07 13.21; As70 2.22 -1.32 13.22; As71 5.77 -1.32 13.22; As74 3.99 1.17 11.44"}]}, "run_times": ["r²SCAN+rVV10 relaxation in our DFT code, with the learned potential PET-MAD choosing the steps, 5 runs (120 atoms): 185 to 273 s each on 16 vCPUs (AMD EPYC, Intel Xeon).", "r²SCAN+rVV10 single point in our DFT code, with a search for lower electronic states, 5 runs (120 atoms): 222 to 617 s each on 16 vCPUs (AMD EPYC, Intel Xeon).", "rev-vdW-DF2 single point in our DFT code, with a search for lower electronic states, 5 runs (120 atoms): 249 to 354 s each on 16 vCPUs (Intel Xeon).", "RPBE single point in our DFT code, with a search for lower electronic states, 5 runs (120 atoms): 270 to 478 s each on 16 vCPUs (Intel Xeon).", "HSE06-D3(BJ) single point in our DFT code, with a search for lower electronic states, 5 runs (120 atoms): 746 to 2,838 s each on 32 vCPUs (AMD EPYC, Intel Xeon).", "ωB97M-V single point in our DFT code, with a search for lower electronic states, 5 runs (120 atoms): 2,545 to 7,111 s each on 32 vCPUs (AMD EPYC, Intel Xeon)."]}